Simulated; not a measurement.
{"formula": "FePt4CuGa2", "space_group": "P4/mmm", "property": "magnetic moments under pressure", "method": {"name": "r²SCAN, from cells of slightly less and more volume with the shape and atoms relaxed, at 0 K", "program": "dft", "known_error": "In our tests of r²SCAN on three strongly magnetic metals, the net moment's fall with pressure was within 12% of the measured one in two of them, but three times too small in YFe₂, and in 29 crystals whose d ln m/d ln V was 1 or more, another meta-GGA found no magnetic order in half, and typically differed by a factor of two in the rest."}, "notes": ["The values leave out spin–orbit coupling.", "The remaining notes are on the crystal's structure and ground state.", "r²SCAN puts the magnetic metals Cr, Fe and Co too low in energy beside many of their compounds, so one that has been made can seem unstable, most of all where that element is among its competing phases.", "r²SCAN can give a metal moments that are too large, or that the real one lacks, and can choose the wrong order."], "caution": "Some of these results are doubtful; see the notes after them.", "values": {"log_moment_slope_with_log_volume": 0.41, "hydrostatic_bulk_modulus_GPa": 206}, "structure": {"cell": {"a": 4.509, "c": 5.587}, "sites": [["Fe", "1a", 0, 0, 0], ["Pt", "4i", 0, 0.5, 0.2487], ["Cu", "1d", 0.5, 0.5, 0.5], ["Ga", "1b", 0, 0, 0.5], ["Ga", "1c", 0.5, 0.5, 0]], "relaxed_in": "r²SCAN", "starting_structure": "a calculated one from the Open Quantum Materials Database"}, "ground_state": {"method": "r²SCAN", "program": "dft", "energy_above_hull_meV_per_atom": 49, "magnetic_order": "ferromagnetic"}, "notes_on_the_results": {"notes": ["With 2% less and more volume (steps of 0.02 in ln V), and the shape and atoms relaxed, in the same magnetic order, the pressure changes by +4.32 and −3.91 GPa, which is a bulk modulus of 206 GPa. Each 1% of volume changes a by 0.38% and c by 0.25%.", "The integral of the spin density's size, which is 0.50 μB per atom, changes by −0.85% when squeezed and by +0.79% when stretched, so d ln m/d ln V is 0.41. The net moment changes by −0.022 and +0.019 μB per formula unit.", "In this method a strain lowers the structure's energy, so it is mechanically unstable, and these results are for it with its symmetry kept."]}, "run_times": {"this_property": ["r²SCAN relaxation in a fixed cell, 7 runs (8 atoms, 768 k-points, spin-polarised): from 10 s to 26 s (both of those: 1 step) on 16 vCPUs, summing to 2.1 min."]}}